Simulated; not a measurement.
{"formula": "Cd2MnPuO6", "space_group": "R-3", "property": "refractive index and optical absorption", "method": {"name": "r²SCAN+U by independent particles, moved to HSE06's gap, without excitons, local fields, phonons or spin–orbit coupling", "program": "dft", "known_error": "We have no test on magnets, and in our tests on 54 other crystals with direct gaps over 1.2 eV, it missed the refractive index measured below the gap by 3% on average."}, "notes": ["Spin–orbit coupling, which is left out, splits a partly filled f shell, and may change the gap and this spectrum markedly.", "The onsets share the error of HSE06's gap. We have no test on such magnets, and in our tests on four magnetic dioxides of actinides HSE06 missed the measured gap by 0.3 eV on average.", "Coordinates of k are in the reciprocal axes of the conventional cell.", "The remaining notes are on the crystal's structure and ground state.", "A partly filled 5f shell has several states in r²SCAN, and a calculation can end in one that is up to 0.1 eV per atom above the lowest, with another gap and another ranking of the magnetic orders.", "r²SCAN puts the filled 5f levels of plutonium too high and the empty ones too low, so the real gap may be much wider than r²SCAN's, as it was by 1.5 to 2 eV in our tests of three dioxides.", "With spin–orbit coupling a gap in r²SCAN+U is usually too narrow, so it needn't be nearer the real one than the gap without.", "r²SCAN+U can choose the wrong magnetic order, or give one to a crystal that really has none."], "caution": "Some of these results are doubtful; see the notes after them.", "structure": {"cell": {"a": 5.483, "c": 14.459}, "sites": [["Cd", "6c", 0, 0, 0.2708], ["Mn", "3a", 0, 0, 0], ["Pu", "3b", 0, 0, 0.5], ["O", "18f", -0.0197, 0.3868, 0.2578]], "relaxed_in": "r²SCAN+U (U = 1.7 eV on Mn)", "starting_structure": "a calculated one from the Alexandria database"}, "values": {"refractive_index_at_long_wavelengths": 2.52, "electronic_permittivity": 6.33, "refractive_index_at_589_nm": 2.94, "refractive_index_at_589_nm_by_polarisation": {"across c": 2.93, "along c": 2.96}, "birefringence_at_long_wavelengths": 0.036, "birefringence_at_589_nm": 0.024, "abbe_number": null, "onset_of_direct_absorption_at_1_per_μm_eV": 2.49, "onset_above_band_gap_eV": 0.05, "onset_of_direct_absorption_at_10_per_μm_eV": 2.5, "direct_absorption_at_589_nm_per_μm": 0, "efficiency_of_an_ideal_solar_cell_0.5_μm_thick_by_direct_absorption_percent": 12.5}, "ground_state": {"method": "r²SCAN+U", "program": "dft", "energy_above_hull_meV_per_atom": 116, "magnetic_order": "ferromagnetic"}, "notes_on_the_results": {"notes": ["Every transition is moved up by 1.60 eV, which makes the least direct gap 2.49 eV, as in HSE06. The band gap in HSE06 is 2.43 eV, and without phonons nothing is absorbed between the two.", "The transition across r²SCAN+U's least direct gap, at the zone-boundary point k = (0, 0.5, 1), is weak: its Kane energy 2|p|²/m is 0.58 eV, as a mean over polarisations (0.74 across c and 0.26 along c). The first transition at that point whose mean Kane energy is 1 eV or more lies 2.67 eV higher. But absorption is strong just above that gap, so the transition across the least direct gap doesn't describe the edge.", "Up to 9 eV, the mean ε₂, smoothed by 0.1 eV, has peaks of 11 at 2.8 eV, 2.8 at 3.6 eV, 6.8 at 6.3 eV and 5.3 at 7.9 eV.", "The mean index rises by 1.2429 from 656 to 486 nm, for an Abbe number of 1.6, which doesn't count, since the crystal absorbs at or near those wavelengths.", "Sunlight (AM1.5G) offers 7.0 mA/cm² above the band gap of 2.43 eV, of which a film 500 nm thick on a mirror, with no reflection at its front, absorbs 6.4 by direct transitions. With only the radiative loss of a perfect absorber with that gap, a film's efficiency would be 12.5%. That is as uncertain as the absorption near the edge.", "The shift exceeds the gap that it corrects, so the strength of the absorption near the edge is uncertain. Where that absorption is strong, the index is uncertain too, even at long wavelengths. In a magnet one shift for all transitions is crude, and those within an ion's own shell, which colour many such crystals, are missing. With Pu, spin–orbit coupling could lower the edge by anything from almost nothing to about 1.2 eV, and no value from this spectrum is corrected for that. If p, d or f levels of Pu form a band edge, spin–orbit coupling mixes them, which can brighten a weak or forbidden transition, though not one that parity forbids. r²SCAN+U misplaces the f levels of Pu, so the transitions from or to them are unreliable.", "The remaining notes are on the crystal's structure and ground state.", "The ground state's moments on plutonium are the spins alone, without the orbital moments that spin–orbit coupling brings. The real moments on plutonium, and their order, may be quite different, or they may vanish."]}, "run_times": {"this_property": ["HSE06 single point, 2 runs (10 atoms, 4×4×4 k-mesh, spin-polarised): 61 to 78 s each on 16 vCPUs (Intel Xeon).", "PBEsol+U single point, 2 runs (10 atoms, 25 k-points, spin-polarised): 5 to 6 s each on 4 vCPUs (Intel Xeon).", "PBEsol+U search for the lowest filling of the orbitals (10 atoms, 25 k-points, spin-polarised, light settings): 65 s on 4 vCPUs (Intel Xeon).", "r²SCAN+U single point with independent-particle optics, 2 runs (10 atoms, 400 k-points, spin-polarised): 23 s (1 k-point for the optics, 31 empty bands) and 1.7 min (46 empty bands, k·p interpolation between the k-points) on 16 vCPUs (AMD EPYC).", "Together these used 76 vCPU-minutes."]}}